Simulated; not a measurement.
{"formula": "KScMo2O8", "space_group": "P-3m1", "property": "phonon spectrum", "method": {"name": "harmonic phonons by finite displacements in r²SCAN", "program": "Our DFT code for the forces and phonopy 4.13 for the interpolation, with our own scripts for the force constants and sums", "known_error": "In our tests of r²SCAN, 11 of 136 crystals with a measured structure had an imaginary mode, and in 7 crystals whose lowest mode was at 20i to 73i cm⁻¹, VASP's lay within 9 cm⁻¹ of it."}, "notes": ["The force constants are from frozen waves at 4 distinct wavevectors, on a superlattice that is at least 11 Å across.", "The LO–TO splitting is from Born charges and ε∞ found by perturbation theory in our DFT code with r²SCAN.", "The zone's boundary is listed only where a wave doubles the cell.", "The dispersion's lines are in the reciprocal axes of the conventional cell, and run from Γ up to the wave that doubles the primitive cell. A point with * is interpolated, which is least sure for the lowest branches, and can make a real mode imaginary. At ζ = 0 the longitudinal modes have their shift for that direction.", "A negative frequency is an imaginary one.", "The remaining notes are on the crystal's structure and ground state.", "In a wide-gap oxide of Ti, V, Nb, Ta, Mo or W, the gap in r²SCAN is typically 0 to 15% below the measured edge of absorption, by our tests."], "caution": "Some of these results are doubtful; see the notes after them.", "structure": {"cell": {"a": 5.793, "c": 7.171}, "sites": [["K", "1a", 0, 0, 0], ["Sc", "1b", 0, 0, 0.5], ["Mo", "2d", "1/3", "2/3", 0.2441], ["O", "2d", "1/3", "2/3", 0.0042], ["O", "6i", 0.1652, 0.8348, 0.3232]], "relaxed_in": "r²SCAN", "starting_structure": "a calculated one from the Materials Project"}, "values": {"has_imaginary_modes": true, "most_imaginary_frequency_cm-1": -36, "most_imaginary_at": "A", "highest_frequency_cm-1": 991, "optical_frequencies_at_gamma_cm-1": [51, 57, 57, 68, 68, 111, 134, 134, 150, 150, 153, 156, 254, 254, 286, 300, 300, 329, 329, 354, 354, 357, 357, 359, 382, 794, 794, 795, 795, 884, 948, 975, 986], "frequencies_at_zone_boundary_cm-1": {"A": [-36, -36, 39, 39, 52, 55, 103, 103, 111, 124, 124, 140, 147, 147, 174, 260, 260, 281, 298, 298, 328, 328, 341, 341, 359, 368, 368, 440, 794, 794, 795, 795, 948, 975, 976, 986], "L": [-24, 51, 64, 81, 90, 99, 114, 126, 142, 146, 146, 152, 153, 180, 195, 248, 268, 269, 285, 288, 295, 328, 342, 343, 353, 359, 374, 378, 797, 798, 829, 891, 901, 967, 974, 985], "M": [38, 39, 54, 58, 68, 116, 120, 124, 130, 134, 157, 158, 163, 180, 195, 257, 263, 270, 281, 285, 293, 328, 339, 348, 355, 369, 373, 384, 797, 798, 822, 894, 909, 968, 971, 991]}, "dispersion_cm-1": {"(ζ, 0, 0)": {"ζ = 0": [0, 0, 0, 51, 57, 61, 68, 68, 111, 134, 136, 150, 150, 153, 156, 254, 286, 288, 300, 329, 329, 333, 354, 354, 357, 359, 381, 382, 794, 795, 795, 884, 948, 954, 975, 986], "ζ = 1/4*": [26, 36, 55, 64, 65, 81, 102, 104, 122, 135, 147, 152, 155, 156, 160, 257, 279, 286, 287, 312, 314, 338, 344, 346, 354, 365, 367, 389, 795, 797, 809, 887, 926, 965, 973, 989], "ζ = 1/2": [38, 39, 54, 58, 68, 116, 120, 124, 130, 134, 157, 158, 163, 180, 195, 257, 263, 270, 281, 285, 293, 328, 339, 348, 355, 369, 373, 384, 797, 798, 822, 894, 909, 968, 971, 991]}, "(ζ, ζ, 0)": {"ζ = 0": [0, 0, 0, 51, 57, 61, 68, 68, 111, 134, 136, 150, 150, 153, 156, 254, 286, 288, 300, 329, 329, 333, 354, 354, 357, 359, 381, 382, 794, 795, 795, 884, 948, 954, 975, 986], "ζ = 1/3*": [20, 55, 55, 104, 104, 109, 118, 118, 133, 133, 144, 155, 176, 184, 184, 266, 266, 266, 277, 299, 304, 304, 335, 335, 352, 370, 370, 389, 800, 800, 824, 900, 900, 969, 969, 989], "ζ = 1/2": [38, 39, 54, 58, 68, 116, 120, 124, 130, 134, 157, 158, 163, 180, 195, 257, 263, 270, 281, 285, 293, 328, 339, 348, 355, 369, 373, 384, 797, 798, 822, 894, 909, 968, 971, 991]}, "(0, 0, ζ)": {"ζ = 0": [0, 0, 0, 51, 57, 57, 68, 68, 111, 134, 134, 150, 150, 153, 170, 254, 254, 287, 300, 300, 329, 329, 354, 354, 357, 357, 359, 438, 794, 794, 795, 795, 948, 974, 976, 986], "ζ = 1/4*": [-9, -9, 30, 30, 37, 52, 92, 92, 111, 128, 128, 146, 149, 149, 172, 257, 257, 284, 299, 299, 329, 329, 345, 345, 359, 365, 365, 439, 794, 794, 795, 795, 948, 974, 976, 986], "ζ = 1/2": [-36, -36, 39, 39, 52, 55, 103, 103, 111, 124, 124, 140, 147, 147, 174, 260, 260, 281, 298, 298, 328, 328, 341, 341, 359, 368, 368, 440, 794, 794, 795, 795, 948, 975, 976, 986]}}, "density_of_states": {"bin_width_cm-1": 50, "percent_of_modes": [4, 11, 16, 10, 0, 13, 12, 11, 0, 0, 0, 0, 0, 0, 0, 5, 4, 2, 3, 8], "percent_imaginary": 0.6}, "mean_frequency_cm-1": null, "zero_point_energy_meV_per_atom": null, "vibrational_entropy_J_per_K_mol_atoms": null, "isochoric_heat_capacity_J_per_K_mol_atoms": null}, "ground_state": {"method": "r²SCAN", "program": "our DFT code", "energy_above_hull_meV_per_atom": 0, "magnetic_order": "none"}, "notes_on_the_results": {"notes": ["There are imaginary modes at 2 of the 4 wavevectors that were calculated. The lowest calculated mode is 36i cm⁻¹ at A. It has 53% of its kinetic energy on O, 37% on K and 11% on Mo. K moves furthest. So the crystal would distort at 0 K, unless zero-point motion prevents it. Heat can make such a structure stable, which harmonic phonons can't show.", "The optical frequencies at Γ are without the shift of the longitudinal modes, which takes none above the highest.", "The sums over the modes don't count as values, since they need every mode to be real. With every imaginary mode, which is 0.6% of all, taken as a real one of the same size, the sums over the zone give a mean frequency of 361 cm⁻¹, a zero-point energy of 67.1 meV per atom, and at 298 K an entropy of 24.8 and a heat capacity of 18.9 J/(K·mol of atoms). The lowest gap in the spectrum runs from 195 to 248 cm⁻¹."]}, "run_times": {"this_property": ["Our DFT code, r²SCAN single point, 13 runs (12 atoms, 4×4×4 k-mesh): 13 to 20 s each on 4 vCPUs (AMD EPYC), summing to 3.9 min.", "Our DFT code, r²SCAN single point, 29 runs (24 atoms, 32 k-points): 11 to 18 s each on 16 vCPUs (AMD EPYC), summing to 7.0 min.", "Our DFT code, r²SCAN DFPT permittivity and Born charges with their ground state (12 atoms, 4×4×4 k-mesh, further k-points of its own for the field's response): 9 s on 16 vCPUs (AMD EPYC).", "phonopy, phonon spectrum and thermal properties from given force constants (12 atoms): 4 s on 4 vCPUs (AMD EPYC).", "phonopy, phonon density of states from given force constants (12 atoms): 3 s on 4 vCPUs (AMD EPYC).", "phonopy, phonon dispersion from given force constants (12 atoms): 2 s on 4 vCPUs (AMD EPYC).", "Together these used 2.2 vCPU-hours."]}}